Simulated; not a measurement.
{"formula": "MgPd2CuH", "space_group": "P4/mmm", "property": "electric field gradients and quadrupole couplings", "method": {"name": "r²SCAN", "program": "our DFT code", "known_error": "In our tests on 74 crystals, 83 quadrupole couplings of various elements lay typically 10% from the measured ones, and within 25% four times in five, though small ones can be far off."}, "notes": ["The gradients are for atoms at rest. Vzz is the tensor's principal value of largest size. A coupling is the size of eQVzz/h, for the isotope's tabulated quadrupole moment Q (Stone, IAEA, INDC(NDS)-0833, 2021).", "The gradient at Pd is what is left of large parts that cancel. In our repeats of gradients over 0.3 × 10²¹ V/m² that passed our other checks, our DFT code's and VASP's sizes differed by over a quarter at 3 of 36 sites of Pd and 12 of 55 of Pt.", "Our tests had no ²H."], "caution": "Some of these results are doubtful; see the notes after them.", "values": {"sites": {"Mg": {"Vzz_1e21_V_per_m2": -0.5, "asymmetry": 0.0, "isotope": "25Mg", "quadrupole_coupling_size_MHz": 2.39, "highest_NQR_line_MHz": 0.718}, "Pd": {"Vzz_1e21_V_per_m2": 4.12, "asymmetry": 0.05, "isotope": "105Pd", "quadrupole_coupling_size_MHz": 65.7, "highest_NQR_line_MHz": 19.7}, "Cu": {"Vzz_1e21_V_per_m2": 0.47, "asymmetry": 0.0, "Vzz_axis": "along c (towards a neighbouring H)", "isotope": "63Cu", "quadrupole_coupling_size_MHz": 2.49, "highest_NQR_line_MHz": 1.25}, "H": {"Vzz_1e21_V_per_m2": 0.24, "asymmetry": 0.0, "isotope": "2H", "quadrupole_coupling_size_MHz": 0.016, "highest_NQR_line_MHz": 0.012}}}, "structure": {"cell": {"a": 4.034, "c": 3.662}, "sites": [["Mg", "1a", 0, 0, 0], ["Pd", "2e", 0, 0.5, 0.5], ["Cu", "1c", 0.5, 0.5, 0], ["H", "1d", 0.5, 0.5, 0.5]], "relaxed_in": "r²SCAN", "starting_structure": "a calculated one from the Open Quantum Materials Database"}, "ground_state": {"method": "r²SCAN", "program": "our DFT code", "energy_above_hull_meV_per_atom": 0, "magnetic_order": "none"}, "notes_on_the_results": {"notes": ["By Löwdin's projections, Cu's d orbitals hold 9.80 electrons, and dxy + dx²−y² − (dxz + dyz)/2 − dz² is +0.07, with z along the axis of Vzz. These counts move charge from anions to cations, so they compare only between sites with like neighbours, and to about 0.03 electron. A positive imbalance makes Vzz more positive, but uneven p orbitals, which aren't counted, often outweigh it.", "At Mg, Pd and H, a coarser mesh of k-points may change the gradient by up to a quarter, or by 0.04 × 10²¹ V/m² where it is small."]}, "run_times": {"this_property": ["Our DFT code, r²SCAN single point with electric field gradients, 2 runs (5 atoms): 13 s (2,904 k-points) and 26 s (6,400 k-points) on 4 vCPUs (Intel Xeon).", "Our DFT code, r²SCAN single point (5 atoms, 1,458 k-points): 11 s on 4 vCPUs (Intel Xeon).", "Together these used 3.3 vCPU-minutes."]}}